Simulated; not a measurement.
{"formula": "Au(AsF6)F", "space_group": "P2_1/c", "property": "refractive index and optical absorption", "method": {"name": "r²SCAN+rVV10 by independent particles, moved to HSE06's gap, without excitons, local fields, phonons or spin–orbit coupling", "program": "dft", "known_error": "We have no test on magnets, and in our tests on 54 other crystals with direct gaps over 1.2 eV, it missed the refractive index measured below the gap by 3% on average."}, "notes": ["The onsets share the error of HSE06's gap. We have no test on such magnets, and in our tests on 44 magnetic insulators of 3d metals HSE06 missed the measured gap by 0.7 eV on average.", "Coordinates of k are in the reciprocal axes of the conventional cell.", "The remaining notes are on the crystal's structure and ground state.", "Without a U, the gap in r²SCAN+rVV10 of a compound with moments on an open d shell can be several times too narrow.", "With spin–orbit coupling a gap in r²SCAN+rVV10 is usually too narrow, so it needn't be nearer the real one than the gap without.", "r²SCAN+rVV10 can choose the wrong magnetic order, or give one to a crystal that really has none."], "caution": "Some of these results are doubtful; see the notes after them.", "structure": {"cell": {"a": 7.617, "b": 9.365, "c": 7.751, "beta": 110}, "sites": [["Au", "4e", 0.1888, 0.2508, 0.39], ["As", "4e", 0.3272, 0.5546, 0.1897], ["F", "4e", 0.1755, 0.6973, 0.1341], ["F", "4e", 0.1702, 0.0255, 0.7944], ["F", "4e", 0.1792, 0.0263, 0.4769], ["F", "4e", 0.1766, 0.177, 0.1362], ["F", "4e", 0.4546, 0.6268, 0.3962], ["F", "4e", 0.4634, 0.626, 0.0773], ["F", "4e", 0.4507, 0.1025, 0.7349]], "relaxed_in": "r²SCAN+rVV10", "starting_structure": "a guess, made by putting other elements into another crystal's structure, and relaxing or resizing it with learned potentials"}, "values": {"refractive_index_at_long_wavelengths": 1.63, "electronic_permittivity": 2.69, "refractive_index_at_589_nm": 1.73, "refractive_index_at_589_nm_by_polarisation": {"perpendicular to the bc plane": 1.5, "along b": 1.59, "along c": 2.1}, "birefringence_at_long_wavelengths": 0.368, "birefringence_at_589_nm": 0.607, "abbe_number": 4.7, "onset_of_direct_absorption_at_1_per_μm_eV": 2.88, "onset_above_band_gap_eV": 0.0, "onset_of_direct_absorption_at_10_per_μm_eV": 2.9, "direct_absorption_at_589_nm_per_μm": 0, "efficiency_of_an_ideal_solar_cell_0.5_μm_thick_by_direct_absorption_percent": 4.4}, "ground_state": {"method": "r²SCAN+rVV10", "program": "dft", "energy_above_hull_meV_per_atom": 10, "magnetic_order": "antiferromagnetic"}, "notes_on_the_results": {"notes": ["Every transition is moved up by 1.59 eV, which makes the least direct gap 2.88 eV, as in HSE06. That is also its band gap.", "The transition across r²SCAN+rVV10's least direct gap, at the zone-boundary point k = (0, 0, 0.5), is weak: its Kane energy 2|p|²/m is 0.01 eV, as a mean over polarisations. No transition at that point up to 3.0 eV higher has a mean Kane energy of 1 eV. But absorption is strong just above that gap, so the transition across the least direct gap doesn't describe the edge.", "Some polarisation reaches 1 per μm at 2.88 eV, but from 3.25 to 3.51 eV none does, and only at 4.05 eV do they all. The first polarisation lies along c and the last along b, 90° apart. In between, the strongest absorption falls back to 0.00 per μm, at 3.38 eV.", "Up to 10 eV, the mean ε₂, smoothed by 0.1 eV, has 6 peaks, of which the lowest in energy and the most prominent are 4.8 at 3.0 eV, 0.91 at 4.3 eV, 1.1 at 6.2 eV and 1.3 at 7.9 eV.", "The mean indices, the absorption, its onsets and the efficiency are from n and k averaged over the three principal polarisations, whose permittivities are the eigenvalues of the complex tensor. The electronic permittivity is the mean of those eigenvalues in the static limit, and so needn't be the mean index squared.", "Sunlight (AM1.5G) offers 2.6 mA/cm² above the band gap of 2.88 eV, of which a film 500 nm thick on a mirror, with no reflection at its front, absorbs 1.9. With only the radiative loss of a perfect absorber with that gap, a film's efficiency would be 4.4%. That is as uncertain as the absorption near the edge.", "At photon energies where a polarisation has a negative ε₁ and an ε₂ under 0.05, it reflects light and hardly absorbs it, so its k counts as zero in the absorption, the onsets and the efficiency. That holds for a uniform film, and for these smeared lines, which have no far tails. Lines with tails could absorb much of that light, and so could a film of very fine grains, unless all three ε₁ are negative. Counting that k would raise the efficiency from 4.4 to 5.3%.", "The shift exceeds the gap that it corrects, so the strength of the absorption near the edge is uncertain. Where that absorption is strong, the index is uncertain too, even at long wavelengths. In a magnet one shift for all transitions is crude, and those within an ion's own shell, which colour many such crystals, are missing. Local fields would lower the index and the absorption most for light polarised perpendicular to its chains. If p, d or f levels of Au form a band edge, spin–orbit coupling mixes them, which can brighten a weak or forbidden transition, though not one that parity forbids, and can shrink the spread between polarisations.", "Spin–orbit coupling, which is left out, narrows the band gap by an estimated 0.21 eV, and may move the onsets by as much. The Abbe number would be lower, with the edge so near to blue light.", "The remaining notes are on the crystal's structure and ground state.", "Learned potentials relaxed some other structures of this formula and put them higher, and DFT didn't calculate them, so one may still be lower.", "The ground state's band edges weren't searched for again with spin–orbit coupling, so its gap with that may be too wide."]}, "run_times": {"this_property": ["HSE06 single point with band energies (36 atoms, 20 k-points, bands at 8 k-points, spin-polarised): 87 s on 32 vCPUs (AMD EPYC).", "r²SCAN+rVV10 single point with independent-particle optics (36 atoms, 72 k-points, 36-point k-mesh for the optics, 276 bands, k·p interpolation between the k-points, spin-polarised): 2.0 min on 16 vCPUs (AMD EPYC).", "r²SCAN+rVV10 single point with independent-particle optics (36 atoms, 72 k-points, 1 k-point for the optics, 47 empty bands, spin-polarised): 2.4 min on 16 vCPUs (AMD EPYC).", "Together these used 2.0 vCPU-hours."]}}